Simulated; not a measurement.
{"formula": "Mg2CuAu4Sn", "space_group": "R-3m", "property": "relaxed structure and formation energy", "method": {"name": "r²SCAN", "program": "dft", "known_error": "On alloys and other crystals with few anions or none in our tests, it missed measured formation enthalpies by 0.05 eV per atom and volumes by 1.5% on average. Its competing phases and elements may have used any of our builds. Put on one zero, their energies agreed within 0.13 meV per atom in nine of ten, but about one magnetic run in fifty ended in another state."}, "notes": ["A learned potential took the relaxation's first steps, and DFT finished it. No distortion of lower symmetry was looked for, except any that an order of spins or orbitals brings, so the crystal may be unstable against one.", "The values with spin–orbit coupling rest on a further run, with no atom moved. All the others leave it out.", "The hull is built from a list of measured and predicted phases of these elements, in the same method. Most of those were relaxed by a learned potential and then loosely by DFT, which in a few left the potential's cell as it was.", "In our tests the cohesive energies of 22 transition metals missed by 0.4 eV per atom on average, and a compound carries its elements' errors in proportion.", "The states at the Fermi level are averaged over about 0.1 eV.", "A label such as Au1 counts that element's sites, in the structure's order.", "The formation energy is relative to hcp Mg, fcc Cu, fcc Au and grey Sn.", "Our list of phases has no other structure of this formula, so none was compared.", "r²SCAN puts grey tin, the reference for Sn, about 0.1 eV per atom too far below white tin, the metal (against the real difference in Mehl et al., arXiv:2010.07168). So a metal's formation energy can be about 0.1 eV too high for each Sn atom, as our fit to measured intermetallics also finds, with a wide scatter. That changes its energy above the hull only where elemental Sn is a competing phase."], "structure": {"cell": {"a": 4.572, "c": 23.277}, "sites": [["Mg", "6c", 0, 0, 0.2531], ["Cu", "3a", 0, 0, 0], ["Au", "6c", 0, 0, 0.1155], ["Au", "6c", 0, 0, 0.3687], ["Sn", "3b", 0, 0, 0.5]], "relaxed_in": "r²SCAN", "before_relaxation": {"source": "a calculated one from the Alexandria database", "space_group": "R-3m", "cell": {"a": 4.603, "c": 23.95}, "sites": [["Mg", "6c", 0, 0, 0.255], ["Cu", "3a", 0, 0, 0], ["Au", "6c", 0, 0, 0.1152], ["Au", "6c", 0, 0, 0.3687], ["Sn", "3b", 0, 0, 0.5]]}}, "values": {"formation_energy_eV_per_atom": -0.313, "energy_above_hull_meV_per_atom": 68, "cohesive_energy_eV_per_atom": 3.35, "band_gap_eV": 0.0, "states_at_fermi_level_per_eV_per_atom": 0.27, "unenhanced_sommerfeld_coefficient_mJ_per_K2_per_mol_of_atoms": 0.63, "density_g_per_cm3": 12.05, "volume_Å3_per_atom": 17.55, "magnetic_order": "none", "formation_energy_with_spin_orbit_eV_per_atom": -0.314, "band_gap_with_spin_orbit_eV": 0.0, "states_at_fermi_level_with_spin_orbit_per_eV_per_atom": 0.27, "dimensions_of_bonding": 3, "is_polar": false, "nearest_neighbours_Å": {"Cu–Au": 2.69, "Mg–Au": 2.69, "Au–Sn": 2.9}, "neighbours": {"Mg": "8 Au (7 at 2.69 to 2.84 and 1 at 3.20 Å), 3 Cu at 3.23 Å and 3 Sn at 3.32 Å", "Cu": "8 Au (2 at 2.69 and 6 at 2.76 Å) [cube]", "Au1": "1 Cu at 2.69 Å, 4 Mg (3 at 2.76 and 1 at 3.20 Å), 3 Sn at 2.90 Å and 3 Au at 3.23 Å", "Au2": "4 Mg (1 at 2.69 and 3 at 2.84 Å), 3 Cu at 2.76 Å, 1 Sn at 3.06 Å and 6 Au (3 at 3.11 and 3 at 3.23 Å)", "Sn": "8 Au (6 at 2.90 and 2 at 3.06 Å) and 6 Mg at 3.32 Å"}, "lowest_mixture_of_other_formulas": [{"formula": "MgAu3", "space_group": "Cmcm", "share_of_atoms": 0.5, "formation_energy_eV_per_atom": -0.408, "structure_is_from": "the Materials Project"}, {"formula": "MgAuSn", "space_group": "F-43m", "share_of_atoms": 0.375, "formation_energy_eV_per_atom": -0.473, "structure_is_from": "the Materials Project"}, {"formula": "Cu", "share_of_atoms": 0.125}], "energy_above_that_mixture_meV_per_atom": 68}, "notes_on_the_results": {"notes": ["No lower state came from starting with parallel spins."]}, "run_times": {"relaxation_and_ground_state": ["The learned potential PET-MAD, first guess at the structure, which DFT may not use (8 atoms): 15 s on 4 vCPUs (AMD EPYC).", "r²SCAN single point, 5 runs (8 atoms): from 8 s (256 k-points, light settings) to 19 s (784 k-points) on 4 vCPUs (AMD EPYC), summing to 63 s.", "r²SCAN relaxation (8 atoms, 256 k-points, 5 steps): 15 s on 4 vCPUs (AMD EPYC).", "r²SCAN single point with band energies (8 atoms, 392 k-points, bands at 154 k-points): 25 s on 4 vCPUs (AMD EPYC).", "r²SCAN single point with density of states (8 atoms, 196 k-points, 1,568-point k-mesh for the density of states): 21 s on 4 vCPUs (AMD EPYC).", "r²SCAN+SOC single point with density of states (8 atoms, 196 k-points, 1,568-point k-mesh for the density of states): 23 s on 16 vCPUs (AMD EPYC).", "Together these used 15 vCPU-minutes."]}}